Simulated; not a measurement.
{"formula": "Cs2CaHgCl6", "space_group": "Fm-3m", "property": "relaxed structure and formation energy", "method": {"name": "r²SCAN+rVV10", "program": "dft"}, "notes": ["A learned potential took the relaxation's first steps, and DFT finished it. No distortion of lower symmetry was looked for, except any that an order of spins or orbitals brings, so the crystal may be unstable against one.", "The values with spin–orbit coupling rest on a further run, with no atom moved. All the others leave it out.", "The hull is built from a list of measured and predicted phases of these elements, in the same method. Most of those were relaxed by a learned potential and then loosely by DFT, which in a few left the potential's cell as it was.", "The formation energy is relative to bcc Cs, fcc Ca, solid Hg and Cl₂ molecules.", "Our list of phases has no other structure of this formula, so none was compared.", "The gap of a halide in r²SCAN+rVV10 is typically 25 to 35% too narrow, by our tests."], "values": {"formation_energy_eV_per_atom": -2.082, "energy_above_hull_meV_per_atom": 15, "cohesive_energy_eV_per_atom": 3.32, "band_gap_eV": 3.22, "gap_is_direct": false, "least_direct_gap_eV": 3.46, "density_g_per_cm3": 3.95, "volume_Å3_per_atom": 30.23, "magnetic_order": "none", "formation_energy_with_spin_orbit_eV_per_atom": -2.078, "band_gap_with_spin_orbit_eV": 3.18, "least_direct_gap_with_spin_orbit_eV": 3.44, "dimensions_of_bonding": 3, "is_polar": false, "nearest_neighbours_Å": {"Hg–Cl": 2.65, "Ca–Cl": 2.68, "Cs–Cl": 3.77}, "neighbours": {"Cs": "12 Cl at 3.77 Å [CsCl₁₂ cuboctahedron]", "Ca": "6 Cl at 2.68 Å [CaCl₆ octahedron]", "Hg": "6 Cl at 2.65 Å [HgCl₆ octahedron]", "Cl": "1 Hg at 2.65 Å, 1 Ca at 2.68 Å and 4 Cs at 3.77 Å"}, "lowest_mixture_of_other_formulas": [{"formula": "CsCaCl3", "space_group": "Pm-3m", "share_of_atoms": 0.5, "formation_energy_eV_per_atom": -2.691, "structure_is_from": "the Materials Project"}, {"formula": "CsHgCl3", "space_group": "P3_2", "share_of_atoms": 0.5, "formation_energy_eV_per_atom": -1.502, "structure_is_from": "the Materials Project"}], "energy_above_that_mixture_meV_per_atom": 15}, "structure": {"cell": {"a": 10.654}, "sites": [["Cs", "8c", 0.25, 0.25, 0.25], ["Ca", "4a", 0, 0, 0], ["Hg", "4b", 0.5, 0.5, 0.5], ["Cl", "24e", 0.2516, 0, 0]], "relaxed_in": "r²SCAN+rVV10", "before_relaxation": {"source": "a calculated one from the Alexandria database", "space_group": "Fm-3m", "cell": {"a": 10.864}, "sites": [["Cs", "8c", 0.25, 0.25, 0.25], ["Ca", "4a", 0, 0, 0], ["Hg", "4b", 0.5, 0.5, 0.5], ["Cl", "24e", 0.2513, 0, 0]]}}, "notes_on_the_results": {"notes": ["Through its 6 Cl, Ca shares corners with 6 Hg. Through its 6 Cl, Hg shares corners with 6 Ca. That count leaves out Cs.", "No moments survive from a start with parallel spins.", "The band gap is indirect, from L to Γ. The least direct gap lies at Γ."], "on_the_method": {"known_error": "On compounds with a large volume per atom in our tests, it missed measured formation enthalpies by 0.06 eV per atom and volumes by 1.7% on average. Its competing phases and elements may have used any of our builds. Put on one zero, their energies agreed within 0.13 meV per atom in nine of ten, but about one magnetic run in fifty ended in another state."}}, "run_times": {"relaxation_and_ground_state": ["The learned potential PET-MAD, first guess at the structure, which DFT may not use (10 atoms): 11 s on 4 vCPUs (Intel Xeon).", "r²SCAN+rVV10 single point, 3 runs (10 atoms): from 6 s (3×3×3 k-mesh) to 13 s (3×3×3 k-mesh, spin-polarised) on 4 vCPUs (Intel Xeon), summing to 28 s.", "r²SCAN+rVV10 relaxation (10 atoms, 3×3×3 k-mesh, 5 steps): 17 s on 4 vCPUs (Intel Xeon).", "r²SCAN+rVV10 single point with band energies, 2 runs (10 atoms, 3×3×3 k-mesh): 11 s (bands at 5 k-points) and 17 s (bands at 21 k-points) on 4 vCPUs (Intel Xeon).", "r²SCAN+rVV10+SOC single point with band energies (10 atoms, 3×3×3 k-mesh, bands at 7 k-points): 10 s on 16 vCPUs (Intel Xeon).", "Together these used 8.3 vCPU-minutes."]}}